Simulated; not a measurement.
{"series": "The residual resistivity of amorphous Ti–B–N with about 10 at.% N", "what_changes": "the share of B, in place of Ti", "about": "These values are gathered from the members' own records, and the series may have further members that aren't given here. A pair of members is compared in the methods that have both. The methods disagree on it if two put it in opposite orders, each by more than any stated margin, and it's otherwise too close to tell if one is within that margin. Signs are counted likewise. A percentage is null where the mean size is within the margin. Agreement between methods doesn't show that they're right.", "quantities": [{"quantity": "the residual resistivity, in µΩ·cm", "methods_and_checks": ["The Kubo–Greenwood formula on plane-wave DFT in VASP, with our own extrapolation from an added scattering rate η to none, in three glasses of about 140 atoms that a learned potential quenched, with their atoms at rest after relaxations by a learned potential and then PBEsol. The cells' scatter leaves a value unsure by several per cent or more, in all the methods alike, so close members' order is unsure. We haven't tested the size of the glass's cell, or the speed of its quench. This method missed its lab check on glasses. r²SCAN (or PBEsol, for one with moments) was off by a factor of 1.5 on average, where our limit for passing is 1.35, against the measured resistivities of 14 amorphous alloys of transition metals with Si, Al or N. It was too low for 12 of them, and sevenfold too low for the richest in Si. It also put two of Ti with Si in the wrong order, among three pairs that differ only in composition. All were of two elements, only one had N, and none had Cu, Ru, Rh, Ir, B, C, O or two transition metals."], "members": [{"member": "17.9 at.% B", "r²SCAN": 194.0, "PBEsol": 176.0, "LDA": 172.0}, {"member": "35.7 at.% B", "note": "Up to 4 of a cell's light atoms ended within 1.6 Å of another, and so are bonded to each other.", "r²SCAN": 218.0, "PBEsol": 208.0, "LDA": 205.0}], "agreement": {"margin": 10.0, "all methods": {"on_each_member's_sign": {"agree": 2, "disagree": 0}, "on_each_pair's_order": {"agree": 1, "disagree": 0}}, "PBEsol against r²SCAN": {"on_each_member's_sign": {"agree": 2, "disagree": 0}, "on_each_pair's_order": {"agree": 1, "disagree": 0}, "mean_difference": -14.0, "mean_absolute_difference_as_percent_of_the_mean_size": 6.8, "mean_absolute_difference_in_changes_between_members_as_percent_of_their_mean_size": 33.3}, "LDA against r²SCAN": {"on_each_member's_sign": {"agree": 2, "disagree": 0}, "on_each_pair's_order": {"agree": 1, "disagree": 0}, "mean_difference": -17.5, "mean_absolute_difference_as_percent_of_the_mean_size": 8.5, "mean_absolute_difference_in_changes_between_members_as_percent_of_their_mean_size": 37.5}}}]}